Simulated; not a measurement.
{"formula": "W3MoTe2Se6", "space_group": "P-6m2", "property": "Raman spectrum", "method": {"name": "harmonic modes at Γ, from force constants by displacements in r²SCAN+rVV10, and Born charges and Raman tensors by perturbation theory in r²SCAN, with Placzek's formula for a powder's areas at 532 nm and 300 K, off resonance", "program": "The DFT code, with our own scripts for the modes, their symmetries and their areas", "known_error": "In our tests on 40 insulators, half of 110 measured Raman lines were met within 1.4%, and nine in ten within 7%; the line of largest area was the one that is measured strongest in 8 of 10 crystals (whose spectra we took from memory), and no efficiency was set against a measured one."}, "notes": ["Strongest means of largest area. Widths aren't calculated, and a narrow line may stand taller.", "Only a few kinds of bond are examined in naming a mode's motion, so it may also stretch others.", "Polar modes are given at their transverse frequencies, with only the Raman area that is scattered within about 15 cm⁻¹ of those. Their longitudinal and oblique waves scatter at other frequencies, and are left out of the lines, the total and the shares.", "Stability away from Γ wasn't calculated.", "The values leave out spin–orbit coupling.", "The remaining notes are on the crystal's structure and ground state.", "Without spin–orbit coupling, a narrow gap in r²SCAN+rVV10 of a compound of Sb, Te, Hg or Tl can be too wide as well as too narrow."], "caution": "Some of these results are doubtful; see the notes after them.", "values": {"lines_allowed_by_symmetry": 16, "strongest_line_cm-1": 177, "strongest_line_percent_of_area": 70, "strongest_line_efficiency_1e-9_per_cm_per_sr": 7900, "total_efficiency_1e-9_per_cm_per_sr": 11000, "lines": [{"frequency_cm-1": 15, "symmetry": "E′", "area_percent_of_strongest": null, "kinetic_energy_and_motion": "Te 32%, W 30%, Se 26%"}, {"frequency_cm-1": 16, "symmetry": "E″", "area_percent_of_strongest": null, "kinetic_energy_and_motion": "W 54%, Se 46%"}, {"frequency_cm-1": 22, "symmetry": "E′", "area_percent_of_strongest": null, "kinetic_energy_and_motion": "W 38%, Se 32%, Te 22%"}, {"frequency_cm-1": 26, "symmetry": "A1′", "area_percent_of_strongest": null, "kinetic_energy_and_motion": "W 54%, Se 46%"}, {"frequency_cm-1": 120, "symmetry": "E″", "area_percent_of_strongest": "<1", "kinetic_energy_and_motion": "Te 100%"}, {"frequency_cm-1": 172, "symmetry": "E″", "area_percent_of_strongest": "<1", "kinetic_energy_and_motion": "Se 100%"}, {"frequency_cm-1": 173, "symmetry": "E′", "area_percent_of_strongest": "<1", "kinetic_energy_and_motion": "Se 100%"}, {"frequency_cm-1": 173, "symmetry": "E″", "area_percent_of_strongest": "<1", "kinetic_energy_and_motion": "Se 100%"}, {"frequency_cm-1": 177, "symmetry": "A1′", "area_percent_of_strongest": 100, "kinetic_energy_and_motion": "Te 100%; stretches Mo–Te"}, {"frequency_cm-1": 242, "symmetry": "E′", "area_percent_of_strongest": "<1", "kinetic_energy_and_motion": "Mo 72%, Te 27%; stretches Mo–Te"}, {"frequency_cm-1": 243, "symmetry": "E″", "area_percent_of_strongest": "<1", "kinetic_energy_and_motion": "Se 54%, W 46%; stretches W–Se"}, {"frequency_cm-1": 243, "symmetry": "E′", "area_percent_of_strongest": 8, "kinetic_energy_and_motion": "Se 54%, W 46%; stretches W–Se"}, {"frequency_cm-1": 243, "symmetry": "E′", "area_percent_of_strongest": 5, "kinetic_energy_and_motion": "Se 54%, W 46%; stretches W–Se"}, {"frequency_cm-1": 250, "symmetry": "A1′", "area_percent_of_strongest": 2, "kinetic_energy_and_motion": "Se 100%; stretches W–Se"}, {"frequency_cm-1": 253, "symmetry": "A1′", "area_percent_of_strongest": 26, "kinetic_energy_and_motion": "Se 100%; stretches W–Se"}, {"frequency_cm-1": 304, "symmetry": "A1′", "area_percent_of_strongest": "<1", "kinetic_energy_and_motion": "Se 54%, W 46%; stretches W–Se"}], "optical_modes_by_where_symmetry_allows_them": {"Raman": "5A1′ + 5E″", "infrared": "6A2″", "Raman and infrared": "6E′"}, "mean_electronic_permittivity": 13.02}, "structure": {"cell": {"a": 3.354, "c": 26.874}, "sites": [["W", "1a", 0, 0, 0], ["W", "2h", "1/3", "2/3", 0.2429], ["Mo", "1b", 0, 0, 0.5], ["Te", "2h", "1/3", "2/3", 0.4305], ["Se", "2g", 0, 0, 0.1816], ["Se", "2g", 0, 0, 0.3042], ["Se", "2h", "1/3", "2/3", 0.0613]], "relaxed_in": "r²SCAN+rVV10", "starting_structure": "a calculated one from the Alexandria database"}, "ground_state": {"method": "r²SCAN+rVV10", "program": "dft", "energy_above_hull_meV_per_atom": 26, "magnetic_order": "none"}, "notes_on_the_results": {"notes": ["Its lines under 50 cm⁻¹ aren't counted among the strongest, in the shares or in the efficiencies. They lie close to the laser's own line, and their areas go nearly as the inverse square of an unsure frequency. As calculated, and in percent of the strongest line above 50 cm⁻¹, those areas are under 1 at 15, under 1 at 16, 5 at 22 and under 1 at 26 cm⁻¹.", "In the vibration at 177 cm⁻¹, with the largest move of an atom taken as 0.1 Å, the first-order changes of length include +0.07 Å for Mo–Te (2.69 Å long).", "For the three strongest lines above 50 cm⁻¹, the sites with at least 15% of the kinetic energy are: Te (100%) in the A1′ line at 177 cm⁻¹; Se3 (56%), Se2 (22%) and Se1 (21%) in the A1′ line at 253 cm⁻¹; W2 (45%), Se1 (27%) and Se2 (26%) in the E′ line at 243 cm⁻¹. An element's sites are numbered in the structure's order.", "With a least direct gap of only 1.02 eV in r²SCAN+rVV10, the Raman strengths are rough, and in our test a gap of 1.2 eV gave ZnO the wrong strongest line. They grow fast as a gap narrows, so any error in the gap shows in them, and a laser of 2.33 eV that is near the real gap, or above it, gives other strengths, by resonance.", "The lowest frequency is too near zero to tell whether the crystal would distort, since for such a vibration a real one under 20 cm⁻¹ can't be told from an imaginary one.", "The remaining notes are on the crystal's structure and ground state.", "Learned potentials relaxed some other structures of this formula and put them higher, and DFT didn't calculate them, so one may still be lower."]}, "run_times": {"this_property": ["r²SCAN+rVV10 finite-difference Γ-point phonons with their ground state (12 atoms, 162 k-points): 2.2 min on 16 vCPUs (AMD EPYC).", "r²SCAN DFPT permittivity and Born charges with their ground state (12 atoms, 162 k-points, further k-points of its own for the field's response): 39 s on 16 vCPUs (AMD EPYC).", "r²SCAN DFPT Raman tensors and χ⁽²⁾ with their ground state (12 atoms, 49 k-points, 288-point k-mesh for the density and further k-points of its own for the field's response): 24 min on 16 vCPUs (Intel Xeon).", "Together these used 7.3 vCPU-hours."]}}